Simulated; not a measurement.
{"formula": "Hf2ZrNi2AuZn3", "space_group": "Amm2", "property": "Bader charges", "method": {"name": "r²SCAN, with Bader's analysis of the density", "program": "our DFT code", "known_error": "In our tests on over 100 crystals, our DFT code's and VASP's mean charges of an element differed by 0.01 e in the median, and by about 0.3 e at most, in perchlorates, where our DFT code's match a calculation with all the electrons."}, "notes": ["A Bader charge is not an oxidation state: in a salt it's usually smaller, and in an alloy it also counts how the atoms share the space.", "Our own script averages the atoms' charges, and gives any maximum of the density on a bond between two like atoms of a non-metal or metalloid to those atoms.", "Electrons between the atoms, as in an electride, count as an atom's unless the density has a maximum there.", "The values leave out spin–orbit coupling."], "values": {"mean_charges_e": {"Hf": 1.62, "Zr": 1.59, "Ni": -1.38, "Au": -1.31, "Zn": -0.25}, "mean_basin_volumes_Å3": {"Hf": 14.3, "Zr": 14.2, "Ni": 17.7, "Au": 22.0, "Zn": 14.9}}, "structure": {"cell": {"a": 3.407, "b": 12.16, "c": 6.989}, "sites": [["Hf", "4d", 0, 0.2045, 0], ["Zr", "2a", 0, 0, 0.3866], ["Ni", "4e", 0.5, 0.1677, 0.2951], ["Au", "2a", 0, 0, 0.7967], ["Zn", "2b", 0.5, 0, 0.0741], ["Zn", "4e", 0.5, 0.14, 0.6569]], "relaxed_in": "r²SCAN", "starting_structure": "a calculated one from the Open Quantum Materials Database"}, "ground_state": {"method": "r²SCAN", "program": "our DFT code", "energy_above_hull_meV_per_atom": 10, "magnetic_order": "none"}, "run_times": {"this_property": ["Our DFT code, r²SCAN single point with Bader charges (9 atoms, 600 k-points): 78 s on 4 vCPUs (AMD EPYC)."]}}